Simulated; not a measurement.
{"formula": "CdSnF6", "space_group": "R-3", "property": "large polarons", "method": {"name": "r²SCAN, by Fröhlich's model and Feynman's solution of it, from the band masses, the Born charges and the vibrations at Γ", "program": "dft", "known_error": "In our tests on six simple semiconductors and halides, the electrons' coupling lay within 20% of the value that follows from measurements in five (listed by Devreese, arXiv:cond-mat/0004497) and was half of it in CuCl (whose measured phonon we took from memory), and holes, edges of d or f bands and compounds of Pb, Bi or Po weren't tested."}, "notes": ["Spin–orbit coupling is left out. Where an edge is made of the levels of Sn, other than s levels, it can change that carrier's mass severalfold, and the other values change with the mass.", "Masses are in electron masses, at the polar phonons' energy from each band edge, and α is the Fröhlich coupling. The model leaves out short-range forces, which can trap a carrier whatever its α.", "Here k is in the reciprocal vectors of the cell that is given.", "The remaining notes are on the crystal's structure and ground state.", "The gap of a halide in r²SCAN is typically 25 to 35% too narrow, by our tests."], "values": {"electron_frohlich_coupling": 3.83, "electron_polaron_binding_meV": 162, "electron_polaron_mass_m_e": 1.3, "hole_frohlich_coupling": null, "hole_polaron_binding_meV": null, "hole_polaron_mass_m_e": null, "mean_longitudinal_polar_phonon_meV": 40}, "structure": {"cell": {"a": 5.287, "c": 14.849}, "sites": [["Cd", "3a", 0, 0, 0], ["Sn", "3b", 0, 0, 0.5], ["F", "18f", 0.0158, 0.3109, 0.5775]], "relaxed_in": "r²SCAN", "starting_structure": "a calculated one from the Materials Project"}, "ground_state": {"method": "r²SCAN", "program": "dft", "energy_above_hull_meV_per_atom": 0, "magnetic_order": "none"}, "notes_on_the_results": {"notes": ["ε∞ is 2.21 and ε₀ is 5.62, and 1/ε∞ − 1/ε₀, as a mean over directions, is 0.274. The longitudinal polar modes that screen most lie between 17 and 77 meV. One mean stands for them only roughly.", "Electrons, at Γ: the conductivity mass is 0.53, and α uses ⟨√m⟩² = 0.53. Summed over the polar modes, α is 3.83, and with a mean phonon of 40 meV the length √(ħ/2mω) is 13.4 Å. The polaron is bound by 162 meV, and its mass is 1.3.", "Holes, at Γ: the conductivity mass is 3.3, and α uses ⟨√m⟩² = 4.3, over 2 bands. Summed over the polar modes, α is 10.92, and with a mean phonon of 40 meV the length √(ħ/2mω) is 4.7 Å. The polaron is bound by 620 meV, and its mass is 710. The bands' mixing, which is left out, would make the polaron heavier. By direction and band, the masses run from about 1.6 to 28 or more, so one mass stands for them only roughly. The polaron's binding and mass are unsure, since so strongly coupled a carrier may well trap itself and hop, which a large polaron's model doesn't describe. None of these numbers for the holes counts as a value, since in r²SCAN another valley at the zone-boundary point k = (0, 0.5, 1), or a flat stretch of the band, lies within 0.05 eV of their edge, and the model leaves that out."]}, "run_times": {"this_property": ["r²SCAN DFPT Γ-point phonons, permittivity and Born charges with their ground state (8 atoms, 98 k-points, further k-points of its own for the field's response): 18 s on 16 vCPUs (AMD EPYC).", "r²SCAN single point with band energies, 3 runs (8 atoms, 98 k-points): from 6 s (bands at 7 k-points) to 11 s (bands at 77 k-points) on 4 vCPUs (AMD EPYC), summing to 24 s.", "Together these used 6.4 vCPU-minutes."]}}